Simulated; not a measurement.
{"formula": "FeCo2SnN", "space_group": "P4/mmm", "property": "Mössbauer parameters", "of": {"nucleus": "119Sn"}, "method": {"name": "r²SCAN", "program": "dft", "known_error": "In our tests its isomer shifts missed 27 measured ones by 0.12 mm/s on average, and its splittings were typically a quarter off, and too large for tin(II)."}, "notes": ["The parameters are for atoms at rest. Velocities are for the γ ray of 23.87 keV. The splitting has the sign of eQVzz, for the excited level's tabulated quadrupole moment Q of −132 mb (Stone, IAEA, INDC(NDS)-0833, 2021).", "The hyperfine field rests on the calculated magnetic order, leaves out its orbital and dipolar parts, and isn't given as a value. At Sb in Pd₂MnSb it was 15% too large (Phys. Rev. C 13, OSTI 7362589).", "The isomer shift is against CaSnO₃ or SnO₂, from the density at the nucleus by a straight line that is fitted to the measured shifts of 27 sites. How well it ranks similar crystals hasn't been tested.", "Spin–orbit coupling is left out, which can move the gradients at and beside Sn. In our tests it moved some heavy elements' by next to nothing, and Bi's in Bi₂Se₃ by over half.", "The gradients are those of the magnetic state, whose order, uneven filling of the orbitals or slight distortion can give a site a gradient or an asymmetry that the structure's symmetry forbids.", "The remaining notes are on the crystal's structure and ground state.", "r²SCAN can give a metal moments that are too large, or that the real one lacks, and can choose the wrong order.", "r²SCAN puts the magnetic metals Cr, Fe and Co too low in energy beside many of their compounds, so this crystal's energy above the hull may be too high."], "caution": "The crystal's structure or ground state is in some doubt; see the notes after the results.", "structure": {"cell": {"a": 3.842, "c": 3.882}, "sites": [["Fe", "1a", 0, 0, 0], ["Co", "2e", 0, 0.5, 0.5], ["Sn", "1c", 0.5, 0.5, 0], ["N", "1b", 0, 0, 0.5]], "relaxed_in": "r²SCAN", "starting_structure": "a calculated one from the Alexandria database"}, "values": {"sites": {"Sn": {"isomer_shift_mm_per_s": 1.41, "quadrupole_splitting_mm_per_s": -0.19, "Vzz_1e21_V_per_m2": 2.32, "asymmetry": 0, "Vzz_axis": "along c", "contact_hyperfine_field_T": null}}}, "ground_state": {"method": "r²SCAN", "program": "dft", "energy_above_hull_meV_per_atom": 169, "magnetic_order": "ferrimagnetic", "kind_of_order_is_decided_in_this_method": false}, "notes_on_the_results": {"notes": ["At Sn the calculation gives a contact hyperfine field of −11.2 T, counted as positive along the crystal's net spin moment.", "By Löwdin's projections, Sn's valence shell holds 1.43 s and 3.08 p electrons, of which the p orbital along the axis of Vzz holds 1.01 electrons, and the two across it 1.03 each on average. These counts move charge from anions to cations, so they compare only between sites with like neighbours, and to about 0.03 electron. In our tests an imbalance of under 0.2 electron followed the gradient poorly. In a few test crystals an s electron was worth about +3.6 mm/s of shift, and a p electron −0.4.", "The remaining notes are on the crystal's structure and ground state.", "The magnetic order is undecided, since the lowest states are too close to rank with confidence."]}, "run_times": {"this_property": ["r²SCAN single point with electric field gradients (5 atoms, 6,750 k-points, spin-polarised): 48 s on 16 vCPUs (AMD EPYC).", "r²SCAN single point with electric field gradients (5 atoms, 3,136 k-points, spin-polarised): 67 s on 4 vCPUs (AMD EPYC).", "r²SCAN single point (5 atoms, 1,568 k-points, spin-polarised): 51 s on 4 vCPUs (AMD EPYC).", "Together these used 21 vCPU-minutes."]}}